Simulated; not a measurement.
{"formula": "Ca3HfPt4", "space_group": "P4/mmm", "property": "relaxed structure and formation energy", "method": {"name": "r²SCAN", "program": "our DFT code", "known_error": "On alloys and other crystals with few anions or none in our tests, it missed measured formation enthalpies by 0.05 eV per atom and volumes by 1.5% on average. Its competing phases and elements may have used any of our builds. Put on one zero, their energies agreed within 0.13 meV per atom in nine of ten, but about one magnetic run in fifty ended in another state."}, "notes": ["A learned potential took the relaxation's first steps, and DFT finished it. No distortion of lower symmetry was looked for, except any that an order of spins or orbitals brings, so the crystal may be unstable against one.", "The values with spin–orbit coupling rest on a further run, with no atom moved. All the others leave it out. In our tests on six compounds, our DFT code and VASP differed by 0.01 eV per atom on average in the coupling's effect on the formation energy.", "The hull is built from a list of measured and predicted phases of these elements, in the same method. Most of those were relaxed by a learned potential and then loosely by DFT, which in a few left the potential's cell as it was.", "In our tests the cohesive energies of 22 transition metals missed by 0.4 eV per atom on average, and a compound carries its elements' errors in proportion.", "The states at the Fermi level are averaged over about 0.1 eV.", "A label such as Ca1 counts that element's sites, in the structure's order.", "The formation energy is relative to fcc Ca, hcp Hf and fcc Pt.", "Our list of phases has no other structure of this formula, so none was compared."], "values": {"formation_energy_eV_per_atom": -1.004, "energy_above_hull_meV_per_atom": 30, "cohesive_energy_eV_per_atom": 5.42, "band_gap_eV": 0.0, "states_at_fermi_level_per_eV_per_atom": 0.42, "unenhanced_sommerfeld_coefficient_mJ_per_K2_per_mol_of_atoms": 1.0, "density_g_per_cm3": 11.0, "volume_Å3_per_atom": 20.36, "magnetic_order": "none", "formation_energy_with_spin_orbit_eV_per_atom": -0.955, "band_gap_with_spin_orbit_eV": 0.0, "states_at_fermi_level_with_spin_orbit_per_eV_per_atom": 0.43, "dimensions_of_bonding": 3, "is_polar": false, "nearest_neighbours_Å": {"Hf–Pt": 2.8, "Ca–Pt": 2.97}, "neighbours": {"Ca1": "8 Pt at 2.99 Å and 4 Ca at 3.37 Å", "Ca2": "8 Pt (4 at 2.97 and 4 at 3.20 Å) and 4 Ca at 3.37 Å", "Hf": "8 Pt at 2.80 Å and 4 Hf at 3.37 Å", "Pt1": "8 Ca (4 at 2.97 and 4 at 2.99 Å) and 4 Pt at 3.37 Å", "Pt2": "4 Hf at 2.80 Å, 5 Pt (1 at 2.91 and 4 at 3.37 Å) and 4 Ca at 3.20 Å"}, "shortest_distances_of_other_pairs_Å": {"Ca–Hf": 3.58}, "lowest_mixture_of_other_formulas": [{"formula": "CaPt", "space_group": "P6_3/mmc", "share_of_atoms": 0.75, "formation_energy_eV_per_atom": -0.971, "structure_is_by_analogy": true}, {"formula": "HfPt", "space_group": "Cmcm", "share_of_atoms": 0.25, "formation_energy_eV_per_atom": -1.221, "structure_is_from": "the Materials Project"}], "energy_above_that_mixture_meV_per_atom": 30}, "structure": {"cell": {"a": 3.374, "c": 14.306}, "sites": [["Ca", "1a", 0, 0, 0], ["Ca", "2g", 0, 0, 0.2495], ["Hf", "1b", 0, 0, 0.5], ["Pt", "2h", 0.5, 0.5, 0.1261], ["Pt", "2h", 0.5, 0.5, 0.3982]], "relaxed_in": "r²SCAN", "before_relaxation": {"source": "a calculated one from the Alexandria database", "space_group": "P4/mmm", "cell": {"a": 3.412, "c": 14.279}, "sites": [["Ca", "1a", 0, 0, 0], ["Ca", "2g", 0, 0, 0.249], ["Hf", "1b", 0, 0, 0.5], ["Pt", "2h", 0.5, 0.5, 0.1262], ["Pt", "2h", 0.5, 0.5, 0.3978]]}}, "notes_on_the_results": {"notes": ["No lower state came from starting with parallel spins."]}, "run_times": {"relaxation_and_ground_state": ["The learned potential PET-MAD, first guess at the structure, which DFT may not use (8 atoms): 15 s on 4 vCPUs (Intel Xeon).", "Our DFT code, r²SCAN single point, 5 runs (8 atoms): from 9 s (50 k-points, spin-polarised) to 23 s (256 k-points, spin-polarised, light settings) on 4 vCPUs, summing to 78 s.", "Our DFT code, r²SCAN relaxation (8 atoms, 256 k-points, 4 steps): 23 s on 4 vCPUs (AMD EPYC).", "Our DFT code, r²SCAN relaxation (8 atoms, 576 k-points, 5 steps): 14 s on 16 vCPUs (AMD EPYC).", "Our DFT code, r²SCAN single point with band energies (8 atoms, 256 k-points, bands at 145 k-points): 22 s on 4 vCPUs (AMD EPYC).", "Our DFT code, r²SCAN single point with density of states (8 atoms, 144 k-points, 1,152-point k-mesh for the density of states): 30 s on 4 vCPUs (AMD EPYC).", "Our DFT code, r²SCAN+SOC single point with density of states (8 atoms, 144 k-points, 1,152-point k-mesh for the density of states): 28 s on 16 vCPUs (AMD EPYC).", "Together these used 22 vCPU-minutes."]}}